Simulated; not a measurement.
{"formula": "NaNiPaSe3", "space_group": "Cmcm", "property": "electric field gradients and quadrupole couplings", "method": {"name": "r²SCAN", "program": "our DFT code", "known_error": "In our tests on 74 crystals, 83 quadrupole couplings of various elements lay typically 10% from the measured ones, and within 25% four times in five, though small ones can be far off."}, "notes": ["The gradients are for atoms at rest. Vzz is the tensor's principal value of largest size. A coupling is the size of eQVzz/h, for the isotope's tabulated quadrupole moment Q (Stone, IAEA, INDC(NDS)-0833, 2021). A site's number counts its element's sites in the structure's order.", "Spin–orbit coupling is left out, which can move the gradients at and beside Pa. In our tests it moved some heavy elements' by next to nothing, and Bi's in Bi₂Se₃ by over half.", "The gradient at Ni is less sure than the known error says. In our repeats of gradients over 0.3 × 10²¹ V/m² that passed our other checks, our DFT code's and VASP's sizes differed by over a quarter at 17 of 48 sites of Ni and 12 of 44 of Ir, against 4% of all others.", "The remaining notes are on the crystal's structure and ground state.", "Few compounds of Pa have been made, so a missing competing phase is likelier than usual.", "With spin–orbit coupling a gap in r²SCAN is usually too narrow, so it needn't be nearer the real one than the gap without."], "structure": {"cell": {"a": 3.96, "b": 13.62, "c": 10.326}, "sites": [["Na", "4c", 0, 0.2477, 0.25], ["Ni", "4c", 0, 0.5227, 0.25], ["Pa", "4a", 0, 0, 0], ["Se", "4c", 0, 0.9203, 0.25], ["Se", "8f", 0, 0.3645, 0.5745]], "relaxed_in": "r²SCAN", "starting_structure": "a calculated one from the Alexandria database"}, "values": {"sites": {"Na": {"Vzz_1e21_V_per_m2": 0.25, "asymmetry": 0.67, "Vzz_axis": "along c", "isotope": "23Na", "quadrupole_coupling_size_MHz": 0.634, "highest_NQR_line_MHz": 0.34}, "Ni": {"Vzz_1e21_V_per_m2": 2.27, "asymmetry": 0.44, "isotope": "61Ni", "quadrupole_coupling_size_MHz": 8.91, "highest_NQR_line_MHz": 4.59}, "Pa": {"Vzz_1e21_V_per_m2": null}, "Se1": {"Vzz_1e21_V_per_m2": 9.58, "asymmetry": 0.73}, "Se2": {"Vzz_1e21_V_per_m2": 9.77, "asymmetry": 0.02}}}, "ground_state": {"method": "r²SCAN", "program": "our DFT code", "energy_above_hull_meV_per_atom": 0, "magnetic_order": "none"}, "notes_on_the_results": {"notes": ["In 10²¹ V/m², Vzz comes out as +13.6 (asymmetry 0.07) at Pa. That isn't given as a value, since the f shell may be partly filled, and this calculation can't be relied on for which of its orbitals are filled.", "The remaining notes are on the crystal's structure and ground state.", "At its size, the gap in r²SCAN is typically 20 to 40% too narrow, by our tests, and can be under half the real one."]}, "run_times": {"this_property": ["Our DFT code, r²SCAN single point with electric field gradients (12 atoms, 144 k-points): 43 s on 4 vCPUs (Intel Xeon)."]}}